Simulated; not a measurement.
{"formula": "CrCl3", "space_group": "C2/m", "property": "relaxed structure and ground state", "method": {"name": "r²SCAN+D4", "program": "dft", "in_general": "The crystal is relaxed with density functional theory in a plane-wave PAW code, using r²SCAN+D4, with spin. That is r²SCAN, a meta-GGA functional, with the D4 correction for dispersion forces. DFT starts from a learned potential's guess (PET-MAD or PET-OMat) where that lies near the starting structure, and from the starting structure too where the guess goes far. A few collinear magnetic orders are tried wherever a moment survives, and the relaxation keeps the starting symmetry unless such an order lowers it. All this is at 0 K, for perfectly ordered crystals, without zero-point energy, spin–orbit coupling or a Hubbard U. D4 adds an attraction between pairs of atoms, whose strength goes by their elements, their numbers of neighbours and their estimated charges, and a term for triples. For many elements the pairs' strength can change abruptly with the number of neighbours, which put steps of up to 40 meV per atom in the energies of their measured crystals as we scaled the cells. Such steps turned up with Be, Na, Mg, K, Ca, Cr, Mn, Fe, Co, Ni, Rb, Sr, Tc, Ru, Pd, In, Sn, Cs, Ba, Eu, Re, Os, Tl and Pb, though seldom with some of them. Smaller ones, of up to about 7 meV per atom, also turned up with some of the other elements, most often Mo and W.", "caveats": ["An early structure has it in P3₂12. This is the accepted one at room temperature, in C2/m."]}, "notes": ["The dispersion term of r²SCAN+D4 can change abruptly with an atom's number of neighbours. As we scaled measured crystals' cells, this put steps of up to 41 meV per atom in the energies of some with Cr. We didn't check this crystal or its elements' references for such a step. One could make its cell and energy wrong."], "caution": "Some of these results are doubtful; see the notes after them.", "values": {"volume_Å3_per_atom": 22.5, "density_g_per_cm3": 2.92, "formation_energy_eV_per_atom": -1.588, "band_gap_eV": 2.38, "least_direct_gap_eV": 2.47, "magnetic_order": "ferromagnetic", "net_spin_moment_μB_per_formula_unit": 3.0, "largest_atomic_spin_moment_μB": 2.7}, "structure": {"cell": {"a": 5.977, "b": 10.347, "c": 6.134, "beta": 108.37}, "sites": [["Cr", "4g", 0, 0.1666, 0], ["Cl", "4i", 0.2189, 0, 0.2303], ["Cl", "8j", 0.2508, 0.3229, 0.2282]], "relaxed_in": "r²SCAN+D4", "starting_structure": "a calculated one from the Materials Project", "before_relaxation": {"space_group": "C2/m", "cell": {"a": 6, "b": 10.383, "c": 6.29, "beta": 107.49}, "sites": [["Cr", "4g", 0, 0.1667, 0], ["Cl", "4i", 0.2135, 0, 0.2234], ["Cl", "8j", 0.2481, 0.3222, 0.2224]]}}, "notes_on_the_results": {"notes": ["Relaxed CrCl₃: space group C2/m, 8 atoms in the primitive cell, 22.50 Å³ per atom, 2.92 g/cm³", "Neighbours: Cr has 6 Cl at 2.35 Å [CrCl₆ octahedron, angles 85 to 93°]. Cl1 has 2 Cr at 2.35 Å (94° apart). Cl2 has 2 Cr at 2.35 Å (95° apart). The shortest Cr–Cr distance is 3.45 Å.", "The strongest bonds, judged by their lengths, form layers, and the shortest contact between those is Cl–Cl at 3.66 Å.", "Formation energy: −1.588 eV per atom, from antiferromagnetic bcc Cr (space group Im-3m) and Cl₂ molecules.", "Magnetism: undecided, since the lowest states are too close to rank with confidence. One has opposed spins and no net moment, and the results here are for another, which is ferromagnetic, with a net moment of 3.00 μB per formula unit (μ₀M = 0.388 T). The moments within atomic spheres, whose radii are about 0.4 of each atom's shortest bond and so grow with it, are Cr 2.70 μB.", "No state is clearly lower than this one, of those found from 15 collinear starts. On the structure relaxed from parallel spins, rougher runs with fewer k-points give the states these energies in meV per Cr, by the share of Cr–Cr pairs that are opposed: none at 3.45 Å, all at 6.13 Å and all at 6.16 Å, −0.1; none at 3.45 Å, half at 6.13 Å and half at 6.16 Å, 0.0; parallel, 0; 1/3 at 3.45 Å, none at 6.13 Å and none at 6.16 Å, +4.1; all at 3.45 Å, all at 6.13 Å and none at 6.16 Å, +11.4. With the full k-points, and relaxed only where that promised a gain, the best other state lies 0.1 meV per Cr lower. That is within these runs' error, and here parallel spins are shown. The gap depends on the order: in r²SCAN+D4 and on the same k-points, the other state, with opposed spins and no net moment, has a gap that is 0.19 eV wider. The list leaves out further states, from +4.1 up.", "Band gap (r²SCAN+D4): 2.38 eV, indirect, from the zone-boundary point k = (0, 1, 0) to a point near k = (0.14, 1, 0.36). Both edges belong to the majority spin. The least direct gap within one spin is 2.47 eV, at the zone-boundary point k = (0, 1, 0). Here k is in the reciprocal axes of the conventional cell."]}, "run_times": {"this_calculation": ["r²SCAN+D4 single point, 20 runs: from 4 s (8 atoms, 32 k-points, light settings) to 15 s (16 atoms, 16 k-points, spin-polarised, light settings) on 4 vCPUs (AMD EPYC), summing to 2.9 min.", "r²SCAN+D4 single point, 2 runs (32 atoms, spin-polarised, light settings): 5 s (12 k-points) and 8 s (10 k-points) on 16 vCPUs (AMD EPYC).", "r²SCAN+D4 relaxation, 5 runs (spin-polarised): from 6 s (8 atoms, 60 k-points, 2 steps) to 18 s (8 atoms, 48 k-points, 7 steps) on 16 vCPUs, summing to 62 s.", "r²SCAN+D4 single point with band energies, 3 runs (8 atoms, 240 k-points, spin-polarised): from 6 s (bands at 15 k-points) to 23 s (bands at 114 k-points) on 16 vCPUs (AMD EPYC), summing to 35 s.", "Together these used 41 vCPU-minutes."]}}